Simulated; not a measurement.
{"molecule": "NbMe3", "what": "The cross section and rate for the ionisation of trimethylniobium by electrons, with its polarisability, in the gas", "formula": "C3H9Nb", "ligands": {"Me": "methyl"}, "about": "Each species is calculated as one molecule in vacuum, in its lowest form found. Molecules are chosen to fill series, and some have never been made.", "series": ["The ions of MMe3, in the gas", "The ions of NbX3, in the gas", "The ions of NbMeₙ, in the gas"], "method": {"structure": "The lowest form found of the neutral, a triplet, from starts that the learned potential OrbMol-v2 proposed. It was relaxed in ωB97X-D3(BJ), in PySCF.", "cross_section": "The binary-encounter-Bethe (BEB) model of Kim and Rudd (Phys. Rev. A 50, 3954), a formula with no fitted constant, on the binding and kinetic energies of Hartree–Fock orbitals from PySCF 2.15.1. Those are in def2-TZVP. The level with the largest share (99%) of the orbital that ωB97X-D3(BJ)'s ion lacks is moved to ωB97M-V's vertical ionisation energy, as is any that lies above that, and the others keep Hartree–Fock's energies, which are often too deep. The rates depend strongly on those levels, so they're rougher than the peak. It's the total over all the ions that a collision gives, but leaves out excitation followed by autoionisation. Orbitals of like energies are listed together. Atoms beyond Ne have that basis uncontracted, and SBKJC core potentials, after Huo and Kim (Chem. Phys. Lett. 319, 576). Ionisation from those cores is left out.", "on_G₀W₀'s_levels": "The same sum, on ωB97X-D3(BJ)'s orbitals in that basis, with their binding energies from PySCF's G₀W₀ (density-fitted, by analytic continuation), and with no level moved. Each estimates a band of the photoelectron spectrum, without spin–orbit coupling, though beyond about 20 eV a real band often breaks up into satellites. Levels that DFT puts deeper than 40 eV only keep DFT's energies, and are marked so. A level's make-up is Löwdin's, in the free atoms' orbitals. Each spin has levels of its own, which only roughly stand for the ion's multiplets.", "dipole_and_polarisability": "ωB97M-V without its VV10 term, in PySCF, with all electrons in x2c-TZVPPall and diffuse functions. The polarisability is the electronic part alone, from the dipole in small static fields."}, "checks_against_measurements": ["On 1 measured peak cross section of a transition metal's compound, BEB on Hartree–Fock's levels is off by 0.30 Å² (2.0%), but that is too few to judge. BEB on G₀W₀'s levels is off by 9.7%.", "The rates, and the cross sections away from the peak, aren't checked.", "On 23 measured first photoelectron bands of transition metals' compounds (mostly closed shells), G₀W₀ is off by a mean of 0.25 eV (2.6%) and at most 0.7 eV, which passes the limit of 5% that was set beforehand. Their deeper levels aren't checked.", "On 16 measured polarisabilities (of hydrides, halides, three metallocenes and OsO4), ωB97M-V is off by a mean of 0.31 Å³ (3.6%), which passes the limit of 6% that was set beforehand, as do its trends. It had no case like this one, so this counts as unchecked."], "vertical_ionisation_energy_eV": {"ωB97M-V": 6.95, "PBE0-D3(BJ)": 6.93, "r²SCAN-D4": 6.85, "B2GP-PLYP-D3(BJ)": 6.88, "CCSD(T)": 6.96}, "Hartree–Fock_orbitals_[binding_eV,kinetic_eV,electrons]": [[8.5, 31.6, 1], [9.1, 46.7, 1, "moved to the ionisation energy"], [10.4, 33.8, 3], [10.6, 34.2, 1], [11.4, 29.2, 1], [11.6, 33.6, 1], [14.3, 24.8, 5], [14.6, 24.6, 7], [24.4, 33.0, 5], [24.7, 32.7, 1], [43.5, 46.0, 2], [44.8, 45.2, 1], [46.7, 45.1, 2], [47.5, 44.8, 1], [73.7, 31.1, 1], [76.0, 30.7, 1], [304.3, 435.9, 6]], "BEB_cross_section_Å²": {"8 eV": 0.125, "10 eV": 0.516, "12 eV": 1.33, "15 eV": 2.97, "20 eV": 6.56, "30 eV": 11.1, "50 eV": 14.4, "70 eV": 14.9, "100 eV": 14.3, "200 eV": 11.1, "500 eV": 6.45, "1000 eV": 3.89}, "its_peak": {"eV": 68, "Å²": 14.9}, "BEB_rate_coefficient_for_Maxwellian_electrons_m³_per_s": {"kT = 2 eV": {"value": 7.7e-16, "with_the_methods'_highest_and_lowest_ionisation_energies": [7.7e-16, 8e-16]}, "kT = 3 eV": {"value": 4.7e-15, "with_the_methods'_highest_and_lowest_ionisation_energies": [4.7e-15, 4.8e-15]}, "kT = 5 eV": {"value": 2.5e-14, "with_the_methods'_highest_and_lowest_ionisation_energies": [2.5e-14, 2.5e-14]}, "kT = 10 eV": {"value": 1.2e-13, "with_the_methods'_highest_and_lowest_ionisation_energies": [1.2e-13, 1.2e-13]}}, "on_G₀W₀'s_levels": {"G₀W₀_levels_[binding_eV,kinetic_eV,electrons,make-up]": [[7.0, 45.6, 1, "91% Nb 4d"], [7.4, 32.5, 1, "66% Nb 4d, 22% Nb 5s"], [9.5, 35.2, 3, "67% C 2p, 22% Nb 4d"], [9.7, 35.8, 1, "62% C 2p, 27% Nb 4d"], [10.5, 30.9, 2, "68% C 2p"], [13.5, 25.5, 5, "58% C 2p, 38% H 1s"], [13.8, 25.1, 7, "57% C 2p, 36% H 1s"], [21.4, 33.8, 6, "51% C 2s, 41% H 1s"], [39.0, 45.7, 2, "98% Nb 4p"], [41.1, 45.1, 3, "97% Nb 4p", "DFT's"], [41.6, 45.2, 1, "100% Nb 4p", "DFT's"], [66.0, 31.1, 2, "96% Nb 4s", "DFT's"], [278.6, 435.5, 6, "99% C 1s", "DFT's"]], "BEB_cross_section_Å²": {"8 eV": 0.209, "10 eV": 0.844, "12 eV": 2.05, "15 eV": 4.26, "20 eV": 8.2, "30 eV": 13.2, "50 eV": 16.5, "70 eV": 17.0, "100 eV": 16.1, "200 eV": 12.4, "500 eV": 7.13, "1000 eV": 4.28}, "its_peak": {"eV": 66, "Å²": 17.0}, "BEB_rate_coefficient_for_Maxwellian_electrons_m³_per_s": {"kT = 2 eV": 1.2e-15, "kT = 3 eV": 6.6e-15, "kT = 5 eV": 3.3e-14, "kT = 10 eV": 1.4e-13}, "agreement": "Its first level, at 6.97 eV, is within 1% of ωB97M-V's vertical ionisation energy. Its peak is 14% above that on Hartree–Fock's levels, and its rate at kT = 3 eV is 40% above theirs."}, "in_ωB97M-V": {"dipole_moment_D": 0.39, "mean_polarisability_Å³": 14.1}, "atoms_in_ωB97X-D3(BJ)_Å": "Nb 0.000 0.000 0.000; C -1.907 -0.803 0.630; H -1.825 -1.592 1.403; H -2.514 -1.209 -0.201; H -2.489 0.028 1.078; C 0.406 2.093 0.288; H -0.382 2.691 -0.211; H 1.389 2.431 -0.083; H 0.347 2.316 1.372; C 1.334 -1.405 -0.936; H 1.575 -2.238 -0.247; H 0.854 -1.847 -1.832; H 2.284 -0.940 -1.254", "run_times": ["ωB97X-D3(BJ) relaxations of a neutral species, with its vibrations, and its single points in four functionals and with spin–orbit coupling, and its ions at that structure, its Hartree–Fock orbitals and its dipole in small fields, in PySCF (13 atoms): 1,324 s on 4 vCPUs (AMD EPYC).", "ωB97X-D3(BJ) single points of a neutral and its cation, with the neutral's Hartree–Fock orbitals and G0W0 levels, in PySCF (13 atoms): 83 s on 4 vCPUs (AMD EPYC)."]}